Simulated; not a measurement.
{"formula": "La4Ag2Au3", "space_group": "C2/m", "property": "electric field gradients and quadrupole couplings", "method": {"name": "r²SCAN", "program": "dft", "known_error": "These runs use's own PAW data, which differ from the ground state's."}, "notes": ["The gradients are for atoms at rest. Vzz is the tensor's principal value of largest size. A coupling is the size of eQVzz/h, for the isotope's tabulated quadrupole moment Q (Stone, IAEA, INDC(NDS)-0833, 2021). A site's number counts its element's sites in the structure's order.", "Spin–orbit coupling is left out, which can move the gradients at and beside Au. In our tests it moved some heavy elements' by next to nothing, and Bi's in Bi₂Se₃ by over half."], "caution": "Some of these results are doubtful; see the notes after them.", "values": {"sites": {"La1": {"Vzz_1e21_V_per_m2": 8.61, "asymmetry": 0.37, "isotope": "139La", "quadrupole_coupling_size_MHz": 42.9, "highest_NQR_line_MHz": 9.06}, "La2": {"Vzz_1e21_V_per_m2": -12.2, "asymmetry": 0.85, "isotope": "139La", "quadrupole_coupling_size_MHz": 60.8, "highest_NQR_line_MHz": 12.0}, "Ag": {"Vzz_1e21_V_per_m2": 5.77, "asymmetry": 0.53}, "Au1": {"Vzz_1e21_V_per_m2": -17.2, "asymmetry": 0.6, "Vzz_axis": "along a", "isotope": "197Au", "quadrupole_coupling_size_MHz": 228, "highest_NQR_line_MHz": 121}, "Au2": {"Vzz_1e21_V_per_m2": 21.5, "asymmetry": 0.2, "Vzz_axis": "at 87° to its shortest bond (to Au)", "isotope": "197Au", "quadrupole_coupling_size_MHz": 284, "highest_NQR_line_MHz": 143}}}, "structure": {"cell": {"a": 10.715, "b": 4.933, "c": 9.051, "beta": 98.46}, "sites": [["La", "4i", 0.0822, 0, 0.3443], ["La", "4i", 0.3448, 0, 0.0785], ["Ag", "4i", 0.232, 0, 0.7066], ["Au", "2a", 0, 0, 0], ["Au", "4i", 0.3781, 0, 0.4198]], "relaxed_in": "r²SCAN", "starting_structure": "a calculated one from the Alexandria database"}, "ground_state": {"method": "r²SCAN", "program": "dft", "energy_above_hull_meV_per_atom": 98, "magnetic_order": "none"}, "notes_on_the_results": {"notes": ["By Löwdin's projections in the DFT code, Au1's d orbitals hold 9.52 electrons, and dxy + dx²−y² − (dxz + dyz)/2 − dz² is −0.01, with z along the axis of Vzz; Au2's d orbitals hold 9.62 electrons, and dxy + dx²−y² − (dxz + dyz)/2 − dz² is 0.00, with z along the axis of Vzz. These counts move charge from anions to cations, so they compare only between sites with like neighbours, and to about 0.03 electron. A positive imbalance makes Vzz more positive, but uneven p orbitals, which aren't counted, often outweigh it.", "The gradient at Au1 and Au2 is less sure than the known error says. Those of linear gold(I) were 11 to 38% too small, and those of square-planar gold(III) up to 1.9 mm/s off, most of all where the measured one is near zero.", "At La1, La2 and Ag, a coarser mesh of k-points may change the gradient by up to a quarter, or by 0.04 × 10²¹ V/m² where it is small.", "Where the asymmetry is near 1, Vzz's sign and axis say little."]}, "run_times": {"this_property": ["r²SCAN single point with electric field gradients (9 atoms, 1,680 k-points): 66 s on 16 vCPUs (Intel Xeon).", "r²SCAN single point with electric field gradients on a coarser k-mesh as a check (9 atoms, 784 k-points): 4.7 min on 4 vCPUs (Intel Xeon).", "r²SCAN single point (9 atoms, 400 k-points): 16 s on 16 vCPUs (AMD EPYC).", "Together these used 41 vCPU-minutes."]}}